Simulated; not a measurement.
{"property": "core-level binding energies and their shifts (XPS)", "surface": "α-cristobalite SiO₂(101) with 2.4 OSiMe₃ and 2.4 OH per nm²", "species": "BuOH (butanol), adsorbed whole. No atom of it is within bonding distance of the surface. It donates 1 hydrogen bond and accepts 1 hydrogen bond.", "structure_from": "r²SCAN+rVV10 in our DFT code relaxed it, after a search with a learned potential. It's the lowest structure found in which the adsorbate stays whole, and its reactions, which may lead lower, weren't searched for. In that functional it lies at -0.90 eV from the clean slab and the free adsorbate.", "series": ["Core levels after adsorption of water and the alcohols, ROH, on α-cristobalite SiO₂(101) with 2.4 OSiMe₃ and 2.4 OH per nm², changing the group R", "Core levels after adsorption of butyl compounds, BuX, on α-cristobalite SiO₂(101) with 2.4 OSiMe₃ and 2.4 OH per nm², changing the head group X", "Core levels after adsorption of BuOH on the metals, nitrides and oxides that meet in selective deposition, changing the surface"], "slab": "The slab was cut from the bulk crystal, with two sheets of tetrahedra. Its lowest layers are held at the bulk's places, and their cut bonds are capped with H. Its top was annealed with the learned potential PET-MAD-S 1.6, and r²SCAN+rVV10 then chose among several forms. SiMe₃ took the place of H in half of the silanols. Here its cell has 65 O, 36 Si, 58 H and 16 C in all, on 1.63 nm², which makes 0.61 of the added species per nm². The groups are crowded, and this is one of several ways to place them.", "definition": "A binding energy is the energy that takes one electron out of that atom's core shell, with the other electrons relaxed and the nuclei held, as in the main line of an X-ray photoelectron spectrum (XPS). It counts from the clean face's vacuum level, with the substrate's own lines held where they are on the clean face, as spectra are aligned in practice. A measured spectrum counts from the sample's Fermi level, and so lies several eV lower, so it's the distances between the lines here, the substrate's included, that compare with one. A shift is this line less the other, so that a positive one is a higher binding energy. Its initial-state part is the change in the depth of the shell's Kohn–Sham level without a hole, and its final-state part is the rest, which is negative where the hole is better screened. Satellites, multiplets and vibrations are left out.", "method": "Plane-wave PAW DFT in VASP 6.6.1, in r²SCAN, HSE06 and PBEsol, all on that one structure, with a cutoff of 450 eV, real-space projectors, Gaussian smearing of 0.05 eV, the Γ point, and the Coulomb kernel cut off across the vacuum. The PAW files are O, Si_GW, H and C. Each energy is the difference of two self-consistent total energies, with and without the hole (ΔSCF). The hole is spherical and has no spin, and the rest of the core is frozen. The runs have no spin. The electron leaves the slab. Our own classical correction turns the thin slab, with a hole in every cell, into a thick solid with one hole. It treats the hole as a charge in a layered dielectric (after Komsa and Pasquarello, Phys. Rev. Lett. 110, 095505, 2013), whose permittivity is the slab's own answer to a field in r²SCAN. With a hole the bands' fillings are held, with few or no empty bands, so VASP's warnings of too few bands and of their order are expected. The energy is minimised until a step gains under 3 meV, or for at most 16 steps (twice, if those still gain over 30), in PBEsol from the ground state's orbitals, and then in each other functional from the last one's. That aims at the state which grows out of the ground state, though where the hole pulls an empty level down, electrons can drift into it. Charges are Bader's, from critic2, and count the hole's own. They're only a rough guide to a shift, since a hole makes its atom's basin swell, and the border between two atoms of one element moves easily. So a species' gain of Bader electrons overstates what the hole draws from the slab, most of all where its atom is bonded to the surface. A bond here is a distance within about 0.4 Å of the sum of two covalent radii.", "scale": "The calculation gives only differences, so each functional is made to match one measured line of each element, which no shift depends on: O 1s at 539.9 eV in H2O gas (as given by Ozaki et al., 2016); C 1s at 290.84 eV in CH4 gas (as given by Wang and Chong, 2025); Si 2p3/2 at 107.1 eV in SiH4 gas (our estimate from the 107.3 eV that Ozaki et al., 2016 give for Si 2p, which we take for the doublet's centre).", "known_errors": "Our lab check was on OH, water and small molecules on oxides, half of them on TiO₂. r²SCAN missed 14 measured shifts between two lines of one element in one sample by 0.30 eV on average, or 11% of their mean size (HSE06 by 0.31 eV and PBEsol by 0.29 eV), and by 1.1 at most, and had the right sign in 14 of the 14 of 0.2 eV or more. It missed 4 distances between lines of unlike elements by 0.34 eV on average, or 0.16% (HSE06 by 0.26 eV and PBEsol by 0.53 eV), and by 0.5 at most. That met our own marks. It had no case like this one, with such a species on this sort of substrate, so these values' errors may be larger. On the molecules by which we chose the PAW files, r²SCAN's shifts differed on average from those of all-electron PySCF, whose whole core relaxes, by 0.03 eV for O (2%; 8 molecules; 0.05 eV in the final-state part alone), 0.05 eV for C (1%; 10 molecules; 0.03 eV in the final-state part alone) and 0.18 eV for Si (7%; 6 molecules; 0.11 eV in the final-state part alone). In tests on a few insulators and semiconductors, a line moved by 0.03 eV on average and 0.16 at most with the holes twice as far apart, at the same coverage (21 holes, in PBEsol); by 0.03 eV on average and 0.10 at most with a thicker slab (9 holes, in PBEsol); by 0.01 eV on average and 0.08 at most with a finer k-mesh (15 holes, in PBEsol); by 0.03 eV on average and 0.13 at most with a cutoff of 600 eV and exact projectors (9 holes, in r²SCAN). Between our thin slabs of one compound, the distance of the substrate's own lines from each other varies by up to about 0.4 eV (0.7 in SrTiO₃). No shift of a surface species from a free molecule was checked against measurements, and such a one also has the error of the face's vacuum level. The lines are for this coverage, and include the field of the species in the other cells. In three PBEsol tests outside metals, a quarter of the coverage moved a line by 0.14 to 0.37 eV, or 14 to 27% of the species' change to the vacuum level. A line also depends on its structure: bonds 0.02 Å shorter moved one molecule's Hf 4f by 0.22 eV.", "substrate": {"about": "Its own lines are of a hole on one atom near the clean slab's middle, which is only 7 Å under its outermost atoms, moved by their initial-state shifts to the mean of that element's atoms there.", "binding_energy_eV": {"Si 2p3/2": {"r²SCAN": 107.84, "HSE06": 107.87, "PBEsol": 107.58}, "O 1s": {"r²SCAN": 537.27, "HSE06": 537.23, "PBEsol": 537.22}}, "electronic_permittivity_in_the_slab's_middle_in_r²SCAN": 2.2, "change_of_the_vacuum_level_from_the_clean_face's_in_r²SCAN_eV": -0.04}, "lines": [{"line": "O 1s", "atom": "O1", "which_is": "O in BuOH (which has no bond to the surface), bonded to H and C", "atoms_like_it_with_itself": 1, "bond_lengths_ang": {"H": [0.97], "C": [1.44]}, "hydrogen_bonds": ["accepted from O, 1.68 Å from the H", "donated to O, 1.99 Å from the H"], "height_over_the_clean_face's_outermost_heavy_atom_ang": -1.9, "binding_energy_eV": {"r²SCAN": 537.46, "HSE06": 537.44, "PBEsol": 537.49}, "shifts": [{"from": "the substrate's own line", "eV": {"r²SCAN": 0.2, "HSE06": 0.21, "PBEsol": 0.26}, "initial-state_part_in_r²SCAN_eV": 0.05, "final-state_part_in_r²SCAN_eV": 0.15}, {"from": "free BuOH's O bonded to H and C", "eV": {"r²SCAN": -1.18, "HSE06": -1.19, "PBEsol": -1.22}, "initial-state_part_in_r²SCAN_eV": 0.18, "final-state_part_in_r²SCAN_eV": -1.36}], "in_r²SCAN": {"bader_charge_without_and_with_the_hole_e": [-1.21, -0.73], "species'_gain_of_bader_electrons_with_the_hole": 0.13, "correction_for_the_hole's_images_already_included_eV": 2.16}}, {"line": "C 1s", "atom": "C2", "which_is": "C in BuOH (which has no bond to the surface), bonded to 2 H, O and C", "atoms_like_it_with_itself": 1, "bond_lengths_ang": {"H": [1.1, 1.1], "O": [1.44], "C": [1.52]}, "height_over_the_clean_face's_outermost_heavy_atom_ang": -1.2, "binding_energy_eV": {"r²SCAN": 291.01, "HSE06": 291.04, "PBEsol": 290.96}, "shifts": [{"from": "free BuOH's C bonded to 2 H, O and C", "eV": {"r²SCAN": -1.08, "HSE06": -1.08, "PBEsol": -1.14}, "initial-state_part_in_r²SCAN_eV": -0.04, "final-state_part_in_r²SCAN_eV": -1.04}], "in_r²SCAN": {"bader_charge_without_and_with_the_hole_e": [0.46, -0.58], "species'_gain_of_bader_electrons_with_the_hole": 0.09, "correction_for_the_hole's_images_already_included_eV": 2.2}}, {"line": "C 1s", "atom": "C3", "which_is": "C in BuOH (which has no bond to the surface), bonded to 2 H and 2 C", "atoms_like_it_with_itself": 2, "bond_lengths_ang": {"H": [1.09, 1.09], "C": [1.52, 1.53]}, "height_over_the_clean_face's_outermost_heavy_atom_ang": -0.1, "binding_energy_eV": {"r²SCAN": 289.4, "HSE06": 289.43, "PBEsol": 289.43}, "shifts": [{"from": "free BuOH's C bonded to 2 H and 2 C (the mean of 2 such atoms, at 290.44 eV in r²SCAN, which lie from 290.39 to 290.48)", "eV": {"r²SCAN": -1.03, "HSE06": -1.04, "PBEsol": -1.08}, "initial-state_part_in_r²SCAN_eV": -0.12, "final-state_part_in_r²SCAN_eV": -0.91}], "in_r²SCAN": {"bader_charge_without_and_with_the_hole_e": [0.05, -1.08], "species'_gain_of_bader_electrons_with_the_hole": 0.07, "range_of_the_like_atoms'_initial-state_shifts_from_this_one_eV": [0.0, 0.21], "correction_for_the_hole's_images_already_included_eV": 2.29}}, {"line": "C 1s", "atom": "C4", "which_is": "C in BuOH (which has no bond to the surface), bonded to 3 H and C", "atoms_like_it_with_itself": 1, "bond_lengths_ang": {"H": [1.09, 1.09, 1.09], "C": [1.52]}, "height_over_the_clean_face's_outermost_heavy_atom_ang": 1.3, "binding_energy_eV": {"r²SCAN": 289.66, "HSE06": 289.67, "PBEsol": 289.65}, "shifts": [{"from": "free BuOH's C bonded to 3 H and C", "eV": {"r²SCAN": -0.76, "HSE06": -0.76, "PBEsol": -0.81}, "initial-state_part_in_r²SCAN_eV": 0.0, "final-state_part_in_r²SCAN_eV": -0.76}], "in_r²SCAN": {"bader_charge_without_and_with_the_hole_e": [0.04, -1.11], "species'_gain_of_bader_electrons_with_the_hole": 0.05, "correction_for_the_hole's_images_already_included_eV": 2.4}}], "agreement_of_the_functionals": {"shifts_whose_sign_they_agree_on": 5, "shifts_whose_sign_they_disagree_on": 0, "their_mean_span": "0.05 eV, or 6% of the shifts' mean size"}, "clean_face's_top_atoms'_binding_energies_in_r²SCAN_eV": ["C bonded to 3 H and Si, 0.0 Å deep: 289.00", "O bonded to H and Si, 3.3 Å deep: 537.76", "O bonded to 2 Si, 2.7 Å deep: 536.72", "C bonded to 3 H and Si, 0.8 Å deep: 288.84", "C bonded to 3 H and Si, 1.9 Å deep: 288.60"], "structure": {"about": "In Å, with z along the outward normal. The atoms with lines are numbered, and the rest of the species and the slab's nearest atoms follow.", "cell_ang": [[12.857, 0.0, 0.0], [-2.052, 12.692, 0.0], [0.0, 0.0, 24.0]], "atoms": ["O1 0.00 0.00 0.00", "C2 -0.88 -0.90 0.69", "C3 1.15 -1.91 1.86", "C4 1.76 -2.27 3.21", "C -0.24 -1.29 2.01", "H 1.13 -2.97 3.76", "H 2.75 -2.72 3.09", "H 1.88 -1.38 3.84", "H 1.10 -2.79 1.22", "H 1.80 -1.21 1.33", "H -0.91 -2.00 2.52", "H -0.18 -0.40 2.65", "H -1.05 -1.79 0.07", "H -1.84 -0.41 0.86", "H -0.54 0.60 -0.53", "H 1.08 -0.88 -0.95", "O -2.02 1.63 -1.39", "H -0.75 -3.89 0.92", "H 1.79 0.90 1.90", "H 3.81 -0.45 1.76", "H -0.84 2.20 1.11", "H -3.01 -2.95 1.85", "H -0.01 -4.08 -0.67", "O -1.25 -0.31 -2.85", "H 1.59 -5.23 2.06", "O 1.71 -1.53 -1.35", "H -2.29 2.54 -1.19", "O 1.60 2.32 -0.82", "C -0.69 -4.55 0.05", "Si -2.05 1.09 -2.93", "O -2.27 -2.70 -2.38", "H 5.20 -1.41 2.25", "H -1.68 -4.60 -0.40", "H -4.81 -0.80 0.90", "C -0.37 3.19 1.07", "H 2.31 -5.54 0.48", "H -4.67 0.70 -0.03", "H -2.58 -4.66 2.03", "C 1.65 -5.96 1.24"]}, "run_times": ["the ground state of a slab in VASP, in PBEsol and then r²SCAN and then HSE06, with its answer to a field (175 atoms): 2,212 s on 16 vCPUs (Intel Xeon).", "a core hole of a slab in VASP, in PBEsol and then r²SCAN and then HSE06, 4 runs (175 atoms): 848 to 1,233 s each on 16 vCPUs (AMD EPYC, Intel Xeon)."]}